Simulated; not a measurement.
{"material": "amorphous Hf₆₇Nb₃₃ oxide", "nominal_atomic_percent": {"Hf": 21.17, "Nb": 10.43, "O": 68.4}, "how_its_cells_were_made": "The learned potential PET-MAD-S 1.6 cooled 6 melts of about 99 atoms (starting temperature 4400 to 4500 K) at 96 to 98 K/ps, with its pressure corrected to DFT's, to 45% of their starting temperature, and then to 300 K in a few ps. VASP, in r²SCAN+rVV10 without spin, then relaxed each glass's atoms and volume at 0 K. Springs kept the hot anions from pairing. So fast a quench leaves more disorder than a real glass has, and the composition may really crystallise or unmix.", "cell": "Number 1 of 6. One cell's values scatter about the glass's.", "atoms_in_the_cell": {"Hf": 21, "Nb": 10, "O": 67}, "structure": {"method": "A learned potential's quench, last relaxed in r²SCAN+rVV10 by our DFT code.", "cubic_cell_side_angstrom": 10.952, "positions_angstrom": {"Hf": [[6.61, 7.93, 1.96], [1.11, 7.59, 9.71], [3.54, 10.38, 2.14], [8.86, 2.42, 0.36], [4.96, 0.24, 7.45], [2.49, 10.79, 9.44], [6.34, 5.11, 0.17], [3.27, 1.59, 4.5], [9.53, 8.14, 7.16], [10.5, 4.54, 8.23], [6.54, 10.68, 10.32], [5.19, 4.62, 5.82], [4.39, 8.22, 10.45], [6.01, 8.25, 5.13], [3.24, 7.03, 3.44], [6.58, 7.09, 8.15], [8.78, 8.3, 10.36], [3.42, 8.3, 7.14], [2.88, 3.05, 7.81], [7.27, 3.05, 8.56], [2.34, 4.94, 0.17]], "Nb": [[4.24, 3.95, 2.66], [7.92, 5.03, 3.26], [1.01, 2.26, 2.29], [9.85, 0.24, 8.52], [6.91, 2.05, 5.01], [3.93, 2.23, 0.02], [10.68, 2.38, 5.57], [10.04, 5.45, 0.58], [10.89, 6.11, 5.16], [8.01, 10.73, 2.61]], "O": [[2.73, 8.63, 2.32], [4.45, 5.35, 4.08], [3.07, 5.48, 2.05], [10.24, 7.84, 5.28], [9.75, 5.5, 3.8], [7.05, 1.34, 3.29], [10.54, 6.27, 7.19], [10.24, 1.6, 7.24], [5.51, 1.4, 10.89], [5.25, 9.59, 1.04], [3.63, 1.48, 9.01], [7.86, 0.75, 0.84], [7.15, 3.35, 10.6], [7.64, 8.06, 6.57], [1.74, 7.61, 7.88], [7.06, 9.38, 3.66], [7.98, 6.41, 0.72], [6.3, 0.6, 5.92], [4.99, 2.91, 4.44], [9.67, 4.18, 10.2], [8.87, 1.8, 9.38], [2.41, 9.05, 10.35], [6.3, 4.55, 2.23], [4.71, 10.1, 9.42], [8.04, 9.17, 1.2], [1.92, 0.74, 2.85], [8.89, 4.13, 1.7], [1.43, 1.66, 5.48], [5.11, 7.86, 3.28], [5.32, 9.29, 6.72], [3.3, 3.79, 9.64], [5.37, 6.87, 0.69], [8.7, 3.99, 7.71], [6.5, 0.94, 8.6], [8.73, 2.03, 5.28], [3.8, 1.64, 6.49], [2.16, 2.98, 0.86], [3.75, 7.83, 5.28], [2.9, 6.74, 10.56], [10.89, 4.19, 5.99], [0.68, 5.56, 9.86], [5.84, 6.45, 6.28], [8.47, 10.21, 9.65], [9.59, 10.13, 7.03], [4.52, 4.15, 0.63], [2.95, 10.2, 7.53], [4.56, 7.45, 8.58], [1.58, 6.38, 4.46], [6.39, 5.25, 9.06], [8.54, 7.05, 8.78], [2.53, 3.27, 3.49], [10.74, 2.73, 3.62], [9.61, 10.92, 3.19], [6.17, 3.15, 6.87], [4.31, 2.1, 2.09], [7.25, 4.19, 4.74], [2.99, 0.5, 0.38], [6.63, 8.44, 9.86], [10.42, 7.34, 0.31], [10.44, 8.72, 9.08], [3.52, 4.58, 6.8], [10.68, 1.86, 0.99], [0.57, 4.9, 1.46], [1.03, 3.27, 8.19], [0.58, 0.3, 9.31], [4.12, 10.83, 3.95], [7.39, 6.79, 3.52]]}}, "density": {"method": "The volume that VASP's r²SCAN+rVV10 gave after the learned potential's quench.", "known_error": "It was 4% from the measured density (root mean square) in 45 oxide glasses and dense films.", "g_per_cm3": 7.27}, "thermal_conductivity": {"method": "Calculated by the harmonic theory of Allen and Feldman, in r²SCAN+rVV10 without spin, by our plane-wave PAW DFT code. That relaxed the cell's atoms again at its volume, to 0.003 eV/Å, and found its force constants by perturbation theory, at 500 eV and Γ. They were interpolated to 4×4×4 wavevectors, with the long-ranged forces of the Born charges. A mode's diffusivity sums its couplings to the others by the heat flux, and we gave that sum's delta function a Gaussian's standard deviation of 1.1 meV, which is four spacings of the lower half of the modes. The modes have Bose–Einstein statistics, and the structure is frozen at every temperature. Anharmonicity, the long free paths of sound waves, any electrons' heat and a film's interfaces are left out.", "known_error": "It usually reads low, and it failed its check on films. For about 55 bulk oxide glasses at room temperature, it gave a median 0.8 of the measured value, and 0.65 to 1.1 for eight in ten. About a quarter of those were measured as diffusivities, which we multiplied by our own heat capacities. For 19 oxide and nitride films the median was 0.8 too, but that range was 0.5 to 1.6, and it predicted the changes between one laboratory's films no better than assuming none. In–Zn and In–Ga–Zn oxides read 0.45 to 0.75, and no oxide of Hf or Zr could be checked. Other temperatures are nearly unchecked, and the cold values can be much lower still, as Si₃N₄'s was at 100 K.", "at_300_k_w_per_m_k": 0.776, "along_x_y_and_z_at_300_k_w_per_m_k": [0.82, 0.731, 0.777], "by_temperature_w_per_m_k": {"100 K": 0.396, "150 K": 0.536, "200 K": 0.641, "250 K": 0.719, "300 K": 0.776, "400 K": 0.849, "500 K": 0.891, "600 K": 0.917}}, "dielectric_response": {"method": "Perturbation theory in r²SCAN+rVV10 by our DFT code, on a shifted 2×2×2 mesh, with the ions' part from the harmonic modes at Γ. One soft mode can dominate that part in a cell.", "known_error": "These weren't themselves checked against measurements. In 356 oxide cells both constants were a median 2% above those of a method in VASP, whose static constant erred by about 25% against measured oxides. That one was 1.6 to 1.8 times too high for five of nine films with much La or Zr, and only 0.4 to 0.6 of the four highest measured constants, those of Nb₂O₅, SrTa₂O₆, LaLuO₃ and a bismuth borate.", "electronic_dielectric_constant": 4.31, "static_dielectric_constant": 18.6, "mean_born_charges_e": {"Hf": 5.06, "Nb": 5.81, "O": -2.45}}, "run_times": ["r²SCAN+rVV10 relaxation, perturbation theory with a field and Allen–Feldman sums in our DFT code (98 atoms): 833 s on 16 vCPUs (AMD EPYC)."]}